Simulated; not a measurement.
{"formula": "Ba3Pd8Au", "space_group": "R3m", "property": "electric field gradients and quadrupole couplings", "method": {"name": "r²SCAN", "program": "our DFT code", "known_error": "These runs use's own PAW data, which differ from the ground state's."}, "notes": ["The gradients are for atoms at rest. Vzz is the tensor's principal value of largest size. A coupling is the size of eQVzz/h, for the isotope's tabulated quadrupole moment Q (Stone, IAEA, INDC(NDS)-0833, 2021). A site's number counts its element's sites in the structure's order.", "Spin–orbit coupling is left out, which can move the gradients at and beside Au. In our tests it moved some heavy elements' by next to nothing, and Bi's in Bi₂Se₃ by over half."], "values": {"sites": {"Ba1": {"Vzz_1e21_V_per_m2": 13.3, "asymmetry": 0.0, "isotope": "137Ba", "quadrupole_coupling_size_MHz": 75.7, "highest_NQR_line_MHz": 37.8}, "Ba2": {"Vzz_1e21_V_per_m2": 1.97, "asymmetry": 0.0, "isotope": "137Ba", "quadrupole_coupling_size_MHz": 11.2, "highest_NQR_line_MHz": 5.62}, "Ba3": {"Vzz_1e21_V_per_m2": -5.46, "asymmetry": 0.0, "isotope": "137Ba", "quadrupole_coupling_size_MHz": 31.1, "highest_NQR_line_MHz": 15.6}, "Pd1": {"Vzz_1e21_V_per_m2": -4.27, "asymmetry": 0.0, "isotope": "105Pd", "quadrupole_coupling_size_MHz": 68.1, "highest_NQR_line_MHz": 20.4}, "Pd2": {"Vzz_1e21_V_per_m2": -11.2, "asymmetry": 0.0, "isotope": "105Pd", "quadrupole_coupling_size_MHz": 179, "highest_NQR_line_MHz": 53.8}, "Pd3": {"Vzz_1e21_V_per_m2": -11.0, "asymmetry": 0.48, "isotope": "105Pd", "quadrupole_coupling_size_MHz": 175, "highest_NQR_line_MHz": 50.4}, "Pd4": {"Vzz_1e21_V_per_m2": -8.8, "asymmetry": 0.65, "isotope": "105Pd", "quadrupole_coupling_size_MHz": 140, "highest_NQR_line_MHz": 39.4}, "Au": {"Vzz_1e21_V_per_m2": -5.32, "asymmetry": 0.0, "Vzz_axis": "along c", "isotope": "197Au", "quadrupole_coupling_size_MHz": 70.3, "highest_NQR_line_MHz": 35.2}}}, "structure": {"cell": {"a": 5.617, "c": 27.114}, "sites": [["Ba", "3a", 0, 0, 0], ["Ba", "3a", 0, 0, 0.1293], ["Ba", "3a", 0, 0, 0.5167], ["Pd", "3a", 0, 0, 0.3166], ["Pd", "3a", 0, 0, 0.8175], ["Pd", "9b", 0.1663, 0.8337, 0.9024], ["Pd", "9b", 0.1664, 0.8336, 0.3991], ["Au", "3a", 0, 0, 0.6441]], "relaxed_in": "r²SCAN", "starting_structure": "a calculated one from the Alexandria database"}, "ground_state": {"method": "r²SCAN", "program": "our DFT code", "energy_above_hull_meV_per_atom": 83, "magnetic_order": "none"}, "notes_on_the_results": {"notes": ["By Löwdin's projections in our DFT code, Au's d orbitals hold 9.76 electrons, and dxy + dx²−y² − (dxz + dyz)/2 − dz² is +0.01, with z along the axis of Vzz. These counts move charge from anions to cations, so they compare only between sites with like neighbours, and to about 0.03 electron. A positive imbalance makes Vzz more positive, but uneven p orbitals, which aren't counted, often outweigh it.", "The gradient at Pd1, Pd2, Pd3 and Pd4 is what is left of large parts that cancel. In our repeats of gradients over 0.3 × 10²¹ V/m² that passed our other checks, our DFT code's and VASP's sizes differed by over a quarter at 3 of 36 sites of Pd.", "The gradient at Au is less sure than the known error says. Those of linear gold(I) were 11 to 38% too small, and those of square-planar gold(III) up to 1.9 mm/s off, most of all where the measured one is near zero.", "At Ba1, Ba2, Ba3, Pd1, Pd2, Pd3 and Pd4, a coarser mesh of k-points may change the gradient by up to a quarter, or by 0.04 × 10²¹ V/m² where it is small."]}, "run_times": {"this_property": ["Our DFT code, r²SCAN single point with electric field gradients (12 atoms, 864 k-points): 69 s on 4 vCPUs (Intel Xeon).", "Our DFT code, r²SCAN single point with electric field gradients on a coarser k-mesh as a check (12 atoms, 392 k-points): 76 s on 4 vCPUs (Intel Xeon).", "Our DFT code, r²SCAN single point (12 atoms, 392 k-points): 42 s on 4 vCPUs (AMD EPYC).", "Together these used 12 vCPU-minutes."]}}